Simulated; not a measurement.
{"formula": "CdZnTeSe", "space_group": "I2_12_12_1", "property": "Raman spectrum", "method": {"name": "harmonic modes at Γ, from force constants by displacements in r²SCAN+rVV10, and Born charges and Raman tensors by perturbation theory in r²SCAN, with Placzek's formula for a powder's areas at 532 nm and 300 K, off resonance", "program": "The DFT code, with our own scripts for the modes, their symmetries and their areas", "known_error": "In our tests on 40 insulators, half of 110 measured Raman lines were met within 1.4%, and nine in ten within 7%; the line of largest area was the one that is measured strongest in 8 of 10 crystals (whose spectra we took from memory), and no efficiency was set against a measured one."}, "notes": ["Strongest means of largest area. Widths aren't calculated, and a narrow line may stand taller.", "Only a few kinds of bond are examined in naming a mode's motion, so it may also stretch others.", "Stability away from Γ wasn't calculated.", "The values leave out spin–orbit coupling.", "The remaining notes are on the crystal's structure and ground state.", "Without spin–orbit coupling, a narrow gap in r²SCAN+rVV10 of a compound of Sb, Te, Hg or Tl can be too wide as well as too narrow.", "With spin–orbit coupling a gap in r²SCAN+rVV10 is usually too narrow, so it needn't be nearer the real one than the gap without."], "caution": "Some of these results are doubtful; see the notes after them.", "values": {"lines_allowed_by_symmetry": 21, "strongest_line_cm-1": 58, "strongest_line_percent_of_area": 34, "strongest_line_efficiency_1e-9_per_cm_per_sr": 390, "total_efficiency_1e-9_per_cm_per_sr": 1200, "lines": [{"frequency_cm-1": 44, "symmetry": "B3", "area_percent_of_strongest": null, "kinetic_energy_and_motion": "Cd 56%, Te 18%, Se 18%"}, {"frequency_cm-1": 44, "symmetry": "B2", "area_percent_of_strongest": null, "kinetic_energy_and_motion": "Cd 51%, Te 22%, Se 15%"}, {"frequency_cm-1": 57, "symmetry": "A", "area_percent_of_strongest": 8, "kinetic_energy_and_motion": "Cd 52%, Te 24%, Zn 17%"}, {"frequency_cm-1": 58, "symmetry": "B1", "area_percent_of_strongest": 100, "kinetic_energy_and_motion": "Cd 37%, Zn 28%, Te 26%"}, {"frequency_cm-1": 70, "symmetry": "B2", "area_percent_of_strongest": "<1", "kinetic_energy_and_motion": "Te 47%, Zn 33%, Cd 19%"}, {"frequency_cm-1": 71, "symmetry": "B3", "area_percent_of_strongest": 19, "kinetic_energy_and_motion": "Zn 47%, Se 33%, Cd 19%"}, {"frequency_cm-1": 143, "symmetry": "B2", "area_percent_of_strongest": 5, "kinetic_energy_and_motion": "Cd 52%, Zn 33%"}, {"frequency_cm-1": 144, "symmetry": "B3", "area_percent_of_strongest": 3, "kinetic_energy_and_motion": "Cd 64%, Zn 21%"}, {"frequency_cm-1": 145, "symmetry": "B1", "area_percent_of_strongest": 8, "kinetic_energy_and_motion": "Te 70%, Se 18%"}, {"frequency_cm-1": 146, "symmetry": "A", "area_percent_of_strongest": 92, "kinetic_energy_and_motion": "Te 63%, Cd 20%, Se 16%"}, {"frequency_cm-1": 159, "symmetry": "B1", "area_percent_of_strongest": "<1", "kinetic_energy_and_motion": "Te 53%, Se 30%; stretches Zn–Te"}, {"frequency_cm-1": 160, "symmetry": "B2", "area_percent_of_strongest": "<1", "kinetic_energy_and_motion": "Te 52%, Cd 45%"}, {"frequency_cm-1": 162, "symmetry": "A", "area_percent_of_strongest": 30, "kinetic_energy_and_motion": "Zn 39%, Se 34%, Cd 27%"}, {"frequency_cm-1": 166, "symmetry": "B1", "area_percent_of_strongest": "<1", "kinetic_energy_and_motion": "Se 73%, Cd 18%"}, {"frequency_cm-1": 170, "symmetry": "B3", "area_percent_of_strongest": "<1", "kinetic_energy_and_motion": "Se 64%, Cd 28%"}, {"frequency_cm-1": 175, "symmetry": "B3", "area_percent_of_strongest": "<1", "kinetic_energy_and_motion": "Zn 58%, Te 32%; stretches Zn–Te"}, {"frequency_cm-1": 180, "symmetry": "B2", "area_percent_of_strongest": "<1", "kinetic_energy_and_motion": "Zn 58%, Te 42%; stretches Zn–Te"}, {"frequency_cm-1": 189, "symmetry": "B2", "area_percent_of_strongest": 1, "kinetic_energy_and_motion": "Se 49%, Zn 46%; stretches Zn–Se"}, {"frequency_cm-1": 194, "symmetry": "A", "area_percent_of_strongest": 20, "kinetic_energy_and_motion": "Se 43%, Zn 43%; stretches Zn–Se and Zn–Te"}, {"frequency_cm-1": 200, "symmetry": "B3", "area_percent_of_strongest": 2, "kinetic_energy_and_motion": "Se 60%, Zn 39%; stretches Zn–Se"}, {"frequency_cm-1": 200, "symmetry": "B1", "area_percent_of_strongest": 3, "kinetic_energy_and_motion": "Se 50%, Zn 38%; stretches Zn–Se"}], "optical_modes_by_where_symmetry_allows_them": {"Raman": "4A", "Raman and infrared": "5B1 + 6B2 + 6B3"}, "mean_electronic_permittivity": 7.19}, "structure": {"cell": {"a": 6.113, "b": 6.133, "c": 11.994}, "sites": [["Cd", "4c", 0, 0.25, 0.1165], ["Zn", "4c", 0, 0.25, 0.6147], ["Te", "4a", 0.2758, 0, 0.25], ["Se", "4b", 0.25, 0.527, 0]], "relaxed_in": "r²SCAN+rVV10", "starting_structure": "a calculated one from the Open Quantum Materials Database"}, "ground_state": {"method": "r²SCAN+rVV10", "program": "dft", "energy_above_hull_meV_per_atom": 44, "magnetic_order": "none"}, "notes_on_the_results": {"notes": ["Its lines under 50 cm⁻¹ aren't counted among the strongest, in the shares or in the efficiencies. They lie close to the laser's own line, and their areas go nearly as the inverse square of an unsure frequency. As calculated, and in percent of the strongest line above 50 cm⁻¹, those areas are under 1 at 44 and 14 at 44 cm⁻¹.", "The line at 146 cm⁻¹ is 92% as strong as the strongest, so a small error could make them change places.", "In the vibration at 58 cm⁻¹, with the largest move of an atom taken as 0.1 Å, the first-order changes of length include −0.02 to +0.02 Å for Zn–Se (2.47 Å long), −0.03 to +0.03 Å for Cd–Se (2.68 Å long) and −0.02 to +0.02 Å for Cd–Te (2.78 Å long).", "With a least direct gap of only 1.16 eV in r²SCAN+rVV10, the Raman strengths are rough, and in our test a gap of 1.2 eV gave ZnO the wrong strongest line. They grow fast as a gap narrows, so any error in the gap shows in them, and a laser of 2.33 eV that is near the real gap, or above it, gives other strengths, by resonance.", "Polar modes are given at their transverse frequencies, with only the Raman area that is scattered within about 15 cm⁻¹ of those. Their longitudinal and oblique waves scatter at other frequencies, up to 218 cm⁻¹, and are left out of the lines, the total and the shares."]}, "run_times": {"this_property": ["r²SCAN+rVV10 finite-difference Γ-point phonons with their ground state (8 atoms, 96 k-points): 65 s on 16 vCPUs (AMD EPYC).", "r²SCAN DFPT permittivity and Born charges with their ground state (8 atoms, 96 k-points, 384-point k-mesh for the density and further k-points of its own for the field's response): 70 s on 16 vCPUs (AMD EPYC).", "r²SCAN DFPT Raman tensors and χ⁽²⁾ with their ground state (8 atoms, 4×4×4 k-mesh, 9×9×9 k-mesh for the density and further k-points of its own for the field's response): 10 min on 16 vCPUs (AMD EPYC).", "Together these used 3.4 vCPU-hours."]}}